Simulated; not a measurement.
{"material": "amorphous Ge₂₂Sb₁₂Se₆₆", "family": "selector and phase-change alloys", "design": {"base": "Se", "second": "Sb", "second_percent": 12, "third": "Ge", "third_percent": 22, "fourth": null, "fourth_percent": 0}, "nominal_atomic_percent": {"Ge": 22.0, "Sb": 12.0, "Se": 66.0}, "method": "One cell of this glass, which learned potentials quenched from the melt and DFT then relaxed. One cell's values scatter about the glass's. The melts were cooled under a load, which was chosen to bring six trial glasses near their measured densities. So fast a quench leaves more disorder than a real glass has, and the composition may really crystallise or unmix. VASP then calculated the cells in r²SCAN+rVV10 at one k-point, without spin. A cell counts as relaxed if no force is over 0.15 eV/Å. A learned potential proposes how the ions follow a strain or a field, and directions in which it slides are pinned. That can leave one cell's modulus a fifth too high. The moduli are Voigt's averages, an upper bound. Neighbours are counted within 0.4 Å of the sum of their covalent radii but not across four-membered rings, and their means are over the atoms. The mean bond length averages each kind of bond's median. The formation energy is from the elements' crystals and molecules, whose runs had their own cutoff and k-meshes, with no correction. The electrons' responses are plain r²SCAN's. The spectrum is of independent electrons on a finer mesh, with the empty bands raised by HSE06's shift. Tauc's line is fitted where α is 100,000 to 400,000 per cm. The index is at 1550 nm, from that spectrum alone. The index leaves out the defects' absorption, below the Tauc gap or under 0.25 eV in r²SCAN. A nearly gapless cell's index can be a fifth from the others'.", "check_against_measurements": {"summary": "Against measurements on chalcogenide films and glasses, this method's mean error, and its root-mean-square error in a change, were: density 3% low and 4% (32 cases, and 1 with no value); Young's modulus 14% low and 20% (32 cases); index 7% high and 11% (18 cases); dielectric constant κ 4% high and 24% (8 cases, and 2 with no value); Tauc gap 22% low and 29% (27 cases). Over amorphous materials of all sorts, they were 1% high and 2% for 50 bond lengths, and 1% high and 13% for 53 coordination numbers. Between like materials the Tauc gap did no better than predicting no change. There were too few cases to judge dielectric constant κ. No formation energy or thermal conductivity was compared.", "properties": {"density": {"bar": "met", "least_change_taken_as_resolved": "10%"}, "Young's modulus": {"bar": "missed, with an error in a change of 20%, against a bar of 13% and 44% for predicting no change", "least_change_taken_as_resolved": "22%"}, "refractive index": {"bar": "missed, with an error in a change of 11%, against a bar of 3.5% and 22% for predicting no change", "least_change_taken_as_resolved": "13%"}, "mean bond length": {"bar": "missed, with an error in a change of 2.7% among films, against a bar of 2% and 22% for predicting no change", "least_change_taken_as_resolved": "4%"}, "mean coordination number": {"bar": "missed, with an error in a change of 13% (15% among films), against a bar of 10% and 69% for predicting no change", "least_change_taken_as_resolved": "17%"}}, "failed": {"Tauc gap, between like materials": "an error in a change of 29%, against a bar of 9% and 24% for predicting no change"}}, "atoms_in_the_cell": {"Ge": 22, "Sb": 12, "Se": 66}, "density_g_per_cm3": 4.449, "youngs_modulus_gpa": 13.886, "mean_coordination": 2.6, "mean_bond_length_angstrom": 2.457, "formation_energy_ev_per_atom": -0.2, "refractive_index": 2.641, "tauc_gap_ev": 1.654, "bulk_modulus_gpa": 11.481, "shear_modulus_gpa": 5.347, "hse06_gap_between_levels_at_gamma_ev": 1.76, "failures": ["It gave no response to a field. The electrons didn't reach self-consistency."], "structure_from_the_learned_potential": {"cubic_cell_side_angstrom": 14.605, "positions_angstrom": {"Ge": [[7.808, 0.229, 3.187], [10.54, 11.009, 9.733], [2.309, 14.336, 2.193], [3.767, 5.878, 13.891], [1.237, 0.198, 5.027], [3.01, 5.418, 3.011], [13.04, 8.627, 2.463], [5.332, 12.073, 11.472], [2.416, 5.505, 6.485], [2.259, 12.751, 13.597], [7.739, 2.828, 11.18], [5.235, 7.427, 7.659], [1.114, 7.481, 12.199], [8.847, 2.876, 5.556], [3.33, 5.648, 10.117], [7.209, 11.895, 3.401], [3.901, 11.19, 8.306], [7.824, 11.543, 13.178], [14.501, 0.573, 13.729], [13.275, 7.505, 10.559], [11.738, 2.613, 14.556], [1.327, 12.048, 7.028]], "Sb": [[10.88, 4.051, 11.084], [0.034, 8.986, 5.389], [11.34, 6.4, 8.051], [9.773, 5.033, 2.555], [5.432, 9.096, 0.454], [13.262, 0.881, 2.668], [7.192, 0.95, 7.732], [8.445, 11.671, 7.016], [11.345, 13.871, 8.184], [8.051, 2.463, 0.5], [10.676, 8.016, 0.278], [5.858, 9.08, 4.762]], "Se": [[0.265, 5.683, 5.406], [10.233, 4.316, 14.014], [14.385, 5.644, 11.506], [9.598, 9.577, 8.128], [13.672, 7.653, 8.221], [6.403, 2.944, 13.163], [1.987, 7.407, 14.381], [7.334, 4.393, 2.085], [6.0, 7.487, 2.586], [7.895, 9.955, 0.358], [12.106, 4.052, 8.599], [11.753, 10.196, 1.237], [1.663, 10.891, 9.067], [14.118, 9.223, 11.959], [6.126, 1.13, 1.862], [9.683, 5.043, 5.247], [5.836, 6.911, 13.523], [8.527, 4.97, 10.514], [5.146, 11.097, 2.733], [9.258, 7.599, 2.467], [9.213, 13.044, 9.539], [3.944, 4.484, 4.983], [6.427, 13.48, 13.051], [10.493, 10.079, 11.935], [14.136, 1.821, 4.909], [9.77, 1.623, 11.23], [0.836, 12.969, 3.487], [6.714, 13.658, 4.94], [12.21, 8.398, 4.691], [1.962, 4.426, 8.545], [10.532, 12.789, 5.97], [0.671, 5.114, 3.149], [12.659, 11.91, 9.371], [3.036, 7.764, 6.83], [1.519, 14.525, 12.173], [5.718, 9.66, 8.462], [12.795, 6.723, 1.094], [3.419, 11.019, 12.442], [6.926, 6.991, 6.124], [10.926, 0.416, 0.161], [13.958, 11.487, 5.909], [3.842, 13.644, 0.565], [5.529, 5.722, 9.252], [0.925, 1.469, 1.178], [6.991, 10.382, 11.288], [12.62, 3.299, 2.048], [1.291, 14.388, 7.357], [10.107, 12.152, 13.015], [0.682, 9.261, 2.846], [9.534, 2.078, 7.704], [8.312, 10.114, 4.612], [13.062, 13.436, 14.43], [8.781, 12.975, 2.031], [6.513, 2.596, 5.815], [4.827, 13.121, 9.397], [2.801, 7.89, 10.588], [3.261, 0.943, 3.99], [0.432, 11.708, 14.568], [13.471, 2.504, 12.88], [6.006, 1.957, 9.821], [3.215, 4.338, 12.109], [10.933, 7.272, 10.592], [3.543, 7.753, 2.834], [3.773, 4.247, 1.095], [3.455, 11.619, 6.014], [9.688, 1.581, 3.719]]}}, "structure_relaxed_by_dft": {"cubic_cell_side_angstrom": 14.561, "positions_angstrom": {"Ge": [[7.767, 0.266, 3.202], [10.607, 11.032, 9.7], [2.336, 14.265, 2.114], [3.752, 5.849, 13.887], [1.207, 0.199, 4.954], [3.022, 5.408, 3.031], [12.982, 8.634, 2.47], [5.391, 12.035, 11.337], [2.327, 5.459, 6.492], [2.334, 12.702, 13.484], [7.677, 2.817, 11.205], [5.165, 7.319, 7.634], [1.125, 7.483, 12.209], [8.825, 2.873, 5.601], [3.261, 5.596, 10.116], [7.101, 11.887, 3.411], [3.847, 11.055, 8.238], [7.85, 11.565, 13.097], [14.469, 0.5, 13.591], [13.24, 7.5, 10.532], [11.702, 2.582, 14.462], [1.281, 12.051, 7.022]], "Sb": [[10.842, 4.021, 11.069], [0.034, 9.072, 5.398], [11.344, 6.377, 8.003], [9.762, 5.031, 2.572], [5.4, 9.086, 0.473], [13.157, 0.749, 2.524], [7.154, 0.921, 7.767], [8.434, 11.685, 7.052], [11.367, 13.929, 8.135], [8.002, 2.44, 0.53], [10.562, 8.022, 0.307], [5.847, 9.029, 4.807]], "Se": [[0.21, 5.728, 5.365], [10.212, 4.324, 13.928], [14.364, 5.643, 11.499], [9.694, 9.607, 8.06], [13.652, 7.684, 8.198], [6.33, 2.879, 13.175], [1.976, 7.391, 14.399], [7.331, 4.432, 2.047], [6.07, 7.5, 2.602], [7.849, 9.996, 0.349], [12.148, 4.057, 8.569], [11.67, 10.196, 1.26], [1.608, 10.81, 9.028], [14.088, 9.225, 11.938], [6.078, 1.162, 1.874], [9.636, 5.041, 5.248], [5.828, 6.88, 13.535], [8.476, 4.958, 10.537], [5.042, 11.059, 2.761], [9.191, 7.597, 2.531], [9.271, 13.058, 9.52], [3.903, 4.446, 5.022], [6.445, 13.501, 12.886], [10.533, 10.078, 11.896], [13.927, 1.658, 4.87], [9.7, 1.604, 11.254], [0.9, 12.877, 3.441], [6.618, 13.676, 4.932], [12.168, 8.454, 4.7], [1.791, 4.449, 8.574], [10.472, 12.843, 5.942], [0.688, 5.047, 3.156], [12.714, 12.0, 9.393], [2.964, 7.711, 6.853], [1.555, 14.433, 12.028], [5.687, 9.556, 8.402], [12.669, 6.71, 1.133], [3.514, 10.952, 12.362], [6.879, 6.899, 6.106], [10.958, 0.378, 0.211], [13.854, 11.569, 5.886], [3.906, 13.645, 0.472], [5.431, 5.556, 9.162], [0.892, 1.411, 1.093], [7.107, 10.388, 11.173], [12.612, 3.216, 1.994], [1.388, 14.4, 7.311], [10.157, 12.135, 13.006], [0.675, 9.243, 2.849], [9.481, 2.113, 7.782], [8.266, 10.141, 4.628], [13.143, 13.229, 14.304], [8.696, 12.951, 2.032], [6.495, 2.585, 5.846], [4.805, 13.022, 9.256], [2.883, 7.858, 10.65], [3.202, 1.025, 3.881], [0.551, 11.607, 14.514], [13.41, 2.426, 12.736], [5.965, 1.862, 9.887], [3.163, 4.303, 12.117], [10.895, 7.243, 10.543], [3.581, 7.738, 2.868], [3.78, 4.209, 1.125], [3.362, 11.488, 5.951], [9.664, 1.602, 3.746]]}}, "run_times": ["melt and quench on a learned NEP in LAMMPS, and an anneal on PET-MAD-S 1.6, 6 runs (100 atoms): 985 to 1,060 s each on 4 vCPUs (AMD EPYC).", "r²SCAN+rVV10 relaxation in VASP, 6 runs (100 atoms): 434 to 965 s each on 16 vCPUs (AMD EPYC).", "r²SCAN response to a field in VASP, 3 runs (100 atoms): 1,310 to 2,945 s each on 16 vCPUs (AMD EPYC, Intel Xeon).", "r²SCAN+rVV10 force constants in VASP, 3 runs (100 atoms): 509 to 979 s each on 16 vCPUs (AMD EPYC).", "r²SCAN+rVV10 elastic constants in VASP, 5 runs (100 atoms): 884 to 2,515 s each on 16 vCPUs (AMD EPYC, Intel Xeon).", "HSE06 levels in VASP, 4 runs (100 atoms): 194 to 315 s each on 16 vCPUs (AMD EPYC).", "r²SCAN optical spectrum in VASP, 4 runs (100 atoms): 426 to 662 s each on 16 vCPUs (AMD EPYC, Intel Xeon).", "r²SCAN+rVV10 elastic constants in VASP, with no result: 1,836 s on 16 vCPUs (AMD EPYC).", "r²SCAN response to a field in VASP, with no result: 8,294 s on 16 vCPUs (AMD EPYC)."]}